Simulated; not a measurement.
{"formula": "CaGeTe2", "space_group": "Pm", "property": "electronic permittivity and Born charges", "method": {"name": "HSE06 perturbation theory, with the ions held, on the structure from r²SCAN+rVV10", "program": "dft", "known_error": "In our tests of HSE06 on 19 crystals without moments, the electronic permittivity was typically 2% from the measured one, and at worst 35% too low."}, "notes": ["The indices and the reflectance, at normal incidence, hold well below the gap and above the vibrations, and the polarisability is by Clausius and Mossotti's relation. A single permittivity is a mean over directions, and the single index and the reflectance follow from the mean electronic permittivity. The principal indices are listed lowest first, and the birefringence is their spread.", "Tensors have x along a and y in the plane of a and b, and a Born tensor is that of the atom at its site's listed position, with a row for each direction of the field. An element's sites are numbered in the structure's order.", "The structure's stability wasn't tested in HSE06.", "The values leave out spin–orbit coupling.", "The remaining notes are on the crystal's structure and ground state.", "Without spin–orbit coupling, a narrow gap in r²SCAN+rVV10 of a compound of Sb, Te, Hg or Tl can be too wide as well as too narrow."], "caution": "Some of these results are doubtful; see the notes after them.", "structure": {"cell": {"a": 4.486, "b": 4.326, "c": 6.294, "beta": 92.11}, "sites": [["Ca", "1a", 0, 0, 0], ["Ge", "1b", 0.4257, 0.5, 0.5452], ["Te", "1a", 0.0147, 0, 0.5034], ["Te", "1b", 0.4964, 0.5, 0.988]], "relaxed_in": "r²SCAN+rVV10", "starting_structure": "a calculated one from the Alexandria database"}, "values": {"electronic_permittivity": 11.8, "refractive_index": 3.44, "principal_refractive_indices": [3.107, 3.377, 3.801], "birefringence": 0.694, "reflectance_below_the_gap": 0.302, "electronic_polarisability_Å3_per_formula_unit": 22.8, "electronic_permittivity_tensor": [[11.3, 0, 0.42], [0, 14.4, 0], [0.42, 0, 9.77]], "born_charges_e": [{"site": "Ca", "mean": 2.07, "tensor": [[2.22, 0, -0.09], [0, 2.0, 0], [-0.06, 0, 2.0]]}, {"site": "Ge", "mean": 3.26, "tensor": [[2.36, 0, 0.55], [0, 4.75, 0], [0.44, 0, 2.65]]}, {"site": "Te1", "mean": -3.0, "tensor": [[-2.54, 0, -0.17], [0, -4.76, 0], [-0.24, 0, -1.71]]}, {"site": "Te2", "mean": -2.33, "tensor": [[-2.04, 0, -0.29], [0, -1.99, 0], [-0.15, 0, -2.95]]}]}, "ground_state": {"method": "r²SCAN+rVV10", "program": "dft", "energy_above_hull_meV_per_atom": 47, "magnetic_order": "none"}, "notes_on_the_results": {"notes": ["Where the gap without exact exchange is narrow or closed, as it is here, HSE06's electronic permittivity can be far off."]}, "run_times": {"this_property": ["HSE06 single point (4 atoms, 75 k-points): 12 s on 16 vCPUs (AMD EPYC).", "HSE06 DFPT permittivity and Born charges with their ground state (4 atoms, 75 k-points, 2,240-point k-mesh for the field's response in a reduced basis, 9,152-point k-mesh for the sum of the electric susceptibility, 18-point k-mesh for the exact exchange in that response): 26 min on 32 vCPUs (Intel Xeon).", "Together these used 14 vCPU-hours."]}}